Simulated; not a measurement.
{"formula": "Ca7SiN6", "space_group": "Pbcn", "property": "orbital make-up of the electronic states", "method": {"name": "r²SCAN, with Löwdin's projections of the states", "program": "our DFT code", "known_error": "In our tests on 61 crystals, our DFT code and VASP agreed within 0.05 eV on a centre and 1 point on a share nine times in ten, but another choice of orbitals often changes a share by 10 to 60% of itself, and typically moves a centre by 0.1 eV, or by 0.3 for an early metal's d and 0.7 for a metal's p."}, "notes": ["Our DFT code projects the states on free atoms' orbitals, made orthogonal by Löwdin's method, and our own script averages over energy, so counts and shares are approximate.", "A shell's centre is the mean energy of the middle 80% of its filled states, over all its element's atoms, and its marks are the means around their 10% and 90% points. Its count includes its share of the bonds, so a formally empty shell has one too.", "What a shell has below the lowest energy that is counted, as in the 2s bands of N, O and F, is left out, so its count can be short.", "Energies are from the valence-band top, and states are counted down to −12 eV. A shell may have gaps between its marks, so its centre is a mean and needn't be a level. Weight in a distant band can pull a mark far out, and the centre too.", "The shares of the highest filled and the lowest empty state are means over any states that are degenerate with them. Those within 0.3 eV can differ, since a flatter band nearby can outweigh that state.", "The empty d shell of Ca is projected on for the shares, and not for the counts.", "The d shell of Ca is wide enough to take in part of the neighbours' states, so its weight in the filled states can be too high.", "The remaining notes are on the crystal's structure and ground state.", "The gap in r²SCAN is typically 20 to 30% too narrow, by our tests."], "caution": "Some of these results are doubtful; see the notes after them.", "values": {"filled_shells": {"Si 3p": {"electrons_per_atom": 1.1, "centre_eV": -3.29, "lower_mark_eV": -3.5, "upper_mark_eV": -2.8}, "N 2p": {"electrons_per_atom": 4.8, "centre_eV": -1.26, "lower_mark_eV": -3.5, "upper_mark_eV": -0.3}}, "shares_within_0.3_eV_of_the_valence_band_top_percent": {"N 2p": 81, "Ca 3d": 16, "the rest": 3}, "shares_within_0.3_eV_of_the_conduction_band_bottom_percent": {"Ca 3d": 31, "N 2p": 8, "the rest": 61}, "shares_of_the_highest_filled_state_percent": {"N 2p": 84, "Ca 3d": 14, "the rest": 2}, "shares_of_the_lowest_empty_state_percent": {"Ca 3d": 25, "N 2p": 4, "the rest": 71}}, "structure": {"cell": {"a": 10.728, "b": 6.132, "c": 12.922}, "sites": [["Ca", "4c", 0, 0.059, 0.25], ["Ca", "8d", 0.0389, 0.2355, 0.5212], ["Ca", "8d", 0.2047, 0.3888, 0.1212], ["Ca", "8d", 0.2269, 0.3555, 0.8745], ["Si", "4c", 0, 0.5684, 0.25], ["N", "8d", 0.0455, 0.4009, 0.3548], ["N", "8d", 0.1262, 0.2624, 0.7095], ["N", "8d", 0.1667, 0.0924, 0.997]], "relaxed_in": "r²SCAN", "starting_structure": "a calculated one from the Materials Project"}, "ground_state": {"method": "r²SCAN", "program": "our DFT code", "energy_above_hull_meV_per_atom": 0, "magnetic_order": "none"}, "notes_on_the_results": {"notes": ["The rest of the states lies in shells that aren't named, such as most elements' outer s, or in no orbital, as between the atoms. At the conduction-band bottom it is so large that the named shells are a poor description. Most metals' empty p shells aren't projected on, so their neighbours' counts and shares take in part of that weight."]}, "run_times": {"this_property": ["Our DFT code, r²SCAN single point with density of states, 2 runs (56 atoms, 36 k-points, 270-point k-mesh for the density of states): 1.9 to 2.3 min each on 16 vCPUs (AMD EPYC).", "Of these, the runs added for the analysis of the shells (methods run: r²SCAN) used 37 vCPU-minutes.", "Of these, the runs added for the analysis of the band edges (methods run: r²SCAN) used 30 vCPU-minutes.", "A calculation may also rest on runs that weren't added for it."]}}